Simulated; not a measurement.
{"formula": "Ca2LaAg9", "space_group": "R-3m", "property": "plasma frequency and Fermi velocity", "method": {"name": "r²SCAN", "program": "The DFT code and BoltzTraP2 26.3.1", "known_error": "In our tests on 28 metals, its plasma frequencies missed the measured ones by 13% in the median and were mostly too high, most of all in the magnets Fe and FeSn, at 1.7 and 2.6 times the measured."}, "notes": ["BoltzTraP2 interpolated the bands from 4336 irreducible k-points. The sums over the Fermi surface are at 300 K, without spin–orbit coupling. The plasma frequency is Drude's, unscreened. All electrons are taken to have one mean free path λ, which isn't calculated. Correlations that make electrons heavier are left out."], "values": {"plasma_frequency_eV": 3.7, "rms_fermi_velocity_1e5_m_per_s": 4.47, "resistivity_times_mean_free_path_1e-16_ohm_m2": 18.2, "lowest_plasma_frequency_eV": 3.48, "highest_plasma_frequency_eV": 4.11, "resistivity_times_mean_free_path_along_best_axis_1e-16_ohm_m2": 15.9, "resistivity_times_mean_free_path_along_worst_axis_1e-16_ohm_m2": 19.6}, "structure": {"cell": {"a": 5.673, "c": 27.777}, "sites": [["Ca", "6c", 0, 0, 0.1434], ["La", "3a", 0, 0, 0], ["Ag", "3b", 0, 0, 0.5], ["Ag", "6c", 0, 0, 0.3327], ["Ag", "18h", 0.166, 0.834, 0.2494]], "relaxed_in": "r²SCAN", "starting_structure": "a calculated one from the Alexandria database"}, "ground_state": {"method": "r²SCAN", "program": "dft", "energy_above_hull_meV_per_atom": 28, "magnetic_order": "none"}, "notes_on_the_results": {"notes": ["The plasma frequency is 3.48 eV in the ab plane and 4.11 along c, with a root mean square of 3.70. On their own k-mesh, these sums have 0.56 states per eV and atom at the Fermi level.", "The resistivity times λ is 19.6 × 10⁻¹⁶ Ω m² in the ab plane and 15.9 along c, with a harmonic mean of 18.2."]}, "run_times": {"this_property": ["r²SCAN single point with band energies (12 atoms, 196 k-points, bands at 35 k-points): 46 s on 4 vCPUs (Intel Xeon).", "r²SCAN single point with band energies, 17 runs (12 atoms, 196 k-points): from 12 s (bands at 213 k-points) to 84 s (bands at 320 k-points) on 16 vCPUs, summing to 10 min.", "BoltzTraP2, band interpolation and Boltzmann transport, 5 runs (12 atoms, 9 bands): from 5 s (35 irreducible k-points) to 19 s (1,513 irreducible k-points) on 4 vCPUs (AMD EPYC), summing to 49 s.", "BoltzTraP2, band interpolation and Boltzmann transport (12 atoms, 9 bands, 4,336 irreducible k-points): 1.8 min on 32 vCPUs (AMD EPYC).", "Together these used 3.8 vCPU-hours."]}}